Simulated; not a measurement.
{"formula": "CaNi5P2", "space_group": "Immm", "property": "orbital make-up of the electronic states", "method": {"name": "r²SCAN, with Löwdin's projections of the states", "program": "our DFT code", "known_error": "In our tests on 61 crystals, our DFT code and VASP agreed within 0.05 eV on a centre and 1 point on a share nine times in ten, but another choice of orbitals often changes a share by 10 to 60% of itself, and typically moves a centre by 0.1 eV, or by 0.3 for an early metal's d and 0.7 for a metal's p."}, "notes": ["Our DFT code projects the states on free atoms' orbitals, made orthogonal by Löwdin's method, and our own script averages over energy, so counts and shares are approximate.", "A shell's centre is the mean energy of the middle 80% of its filled states, over all its element's atoms, and its marks are the means around their 10% and 90% points. Its count includes its share of the bonds, so a formally empty shell has one too.", "Energies are from the Fermi level, and states are counted down to −12 eV, or −17 for P 3p. A shell may have gaps between its marks, so its centre is a mean and needn't be a level. Weight in a distant band can pull a mark far out, and the centre too.", "Densities of states are of both spins, and are converged to about 5%, except beside narrow peaks and in dips. Those at the Fermi level are averaged over about 0.1 eV, so beside a steep edge they take in its tail.", "The rest of the states lies in shells that aren't named, such as most elements' outer s, or in no orbital, as between the atoms. Most metals' empty p shells aren't projected on, so their neighbours' counts and shares take in part of that weight.", "The empty d shell of Ca is projected on for the shares, and not for the counts.", "The d shell of Ca is wide enough to take in part of the neighbours' states, so its weight at the Fermi level can be too high."], "caution": "The crystal's structure or ground state is in some doubt; see the notes after the results.", "structure": {"cell": {"a": 3.612, "b": 6.434, "c": 8.831}, "sites": [["Ca", "2a", 0, 0, 0], ["Ni", "2d", 0.5, 0, 0.5], ["Ni", "8l", 0, 0.1878, 0.3435], ["P", "4j", 0.5, 0, 0.2553]], "relaxed_in": "r²SCAN", "starting_structure": "a calculated one from the Open Quantum Materials Database"}, "values": {"filled_shells": {"Ni 3d": {"electrons_per_atom": 8.9, "centre_eV": -2.21, "lower_mark_eV": -4.1, "upper_mark_eV": -0.9}, "P 3p": {"electrons_per_atom": 4.0, "centre_eV": -5.35, "lower_mark_eV": -7.1, "upper_mark_eV": -1.8}}, "states_at_the_fermi_level_per_eV_per_atom": 0.64, "mean_states_per_eV_per_atom_in_ranges_from_the_fermi_level": {"−1.5 to 0 eV": 1.13, "−0.3 to 0 eV": 0.63, "0 to 0.3 eV": 0.6, "0 to 1.5 eV": 0.44}, "shares_at_the_fermi_level_percent": {"Ni 3d": 70, "P 3p": 16, "Ca 3d": 4, "the rest": 10}, "states_at_the_fermi_level_per_eV_per_atom_of_its_element": {"Ca 3d": 0.22, "Ni 3d": 0.71, "P 3p": 0.41}}, "ground_state": {"method": "r²SCAN", "program": "our DFT code", "energy_above_hull_meV_per_atom": 6, "magnetic_order": "ferromagnetic", "kind_of_order_is_decided_in_this_method": false}, "notes_on_the_results": {"notes": ["Within 1.5 eV of the Fermi level the density of states, per eV and atom and averaged over about 0.1 eV, is highest (2.32) at −1.30 eV. Within 1.5 eV of the Fermi level it is lowest (0.31) at the upper end of that range.", "The remaining notes are on the crystal's structure and ground state.", "The magnetic order is undecided, since the lowest states are too close to rank with confidence. DFT often gives a metal weak moments that the real one lacks, so this one's may not be real."]}, "run_times": {"this_property": ["Our DFT code, r²SCAN single point with density of states, 2 runs (8 atoms, 11×11×11 k-mesh, 21×21×21 k-mesh for the density of states, spin-polarised): 73 s to 1.9 min each on 16 vCPUs (AMD EPYC).", "Of these, the runs added for the analysis of the shells (methods run: r²SCAN) used 30 vCPU-minutes.", "Of these, the runs added for the analysis of the Fermi level (methods run: r²SCAN) used 19 vCPU-minutes.", "A calculation may also rest on runs that weren't added for it."]}}